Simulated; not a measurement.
{"formula": "Rb2Nb6VCl18", "space_group": "R-3", "property": "surface energy and band edges", "of": {"face": "(1 1 -2 0)", "termination": "half a plane of Cl, with half a plane of Cl at 0.71 Å, half a plane of Cl at 1.18 Å, Cl at 1.32 Å, Nb at 1.62 Å, half a plane of Cl at 1.93 Å and NbCl at 2.09 Å beneath it as cut"}, "method": {"name": "r²SCAN+U (U = 1 eV on V) on a slab, with HSE06 for the band edges that are marked so", "program": "dft"}, "notes": ["The cut isn't flat, but goes round some atoms.", "The cut breaks 8.8 Rb–Cl (3.49 to 3.55 Å) and 2.9 Nb–Cl (2.65 Å) bonds per nm², for the two new faces together.", "With a U, the d or f electrons at a face may have several states, and no other was sought.", "The slab is bare and stoichiometric. A learned potential (PET-OMat) chose its cut and starting positions, from which r²SCAN+U relaxed it, with its middle held.", "The remaining notes are on the crystal's structure and ground state.", "In our tests on five chlorides and bromides, the gap in r²SCAN with a U was up to 1.5 eV too narrow.", "r²SCAN+U can choose the wrong magnetic order, or give one to a crystal that really has none."], "caution": "Some of these results are doubtful; see the notes after them.", "structure": {"cell": {"a": 9.256, "c": 25.409}, "sites": [["Rb", "6c", 0, 0, 0.277], ["Nb", "18f", 0.045, 0.2009, 0.5469], ["V", "3a", 0, 0, 0], ["Cl", "18f", 0.0242, 0.2374, 0.9418], ["Cl", "18f", 0.0471, 0.2469, 0.1672], ["Cl", "18f", 0.0521, 0.2364, 0.3894]], "relaxed_in": "r²SCAN+U (U = 1 eV on V)", "starting_structure": "a calculated one from the Materials Cloud three-dimensional crystals database, as copied in the data set Massive Atomic Diversity", "slab": {"atoms": 135, "thickness_A": 23.1, "surface_cell": {"a": 10.01, "b": 13.64, "gamma": 83.9}}}, "values": {"surface_energy_J_per_m2": null, "ionisation_energy_eV": null, "electron_affinity_eV": null}, "ground_state": {"method": "r²SCAN+U", "program": "dft", "energy_above_hull_meV_per_atom": 0, "magnetic_order": "ferromagnetic", "kind_of_order_is_decided_in_this_method": false}, "notes_on_the_results": {"notes": ["The slab, or the cell that it's set against, may not have kept the crystal's state of spins and orbitals, since the slab has under a quarter of that cell's gap. So its figures are unreliable, and none is given as a value.", "The remaining notes are on the crystal's structure and ground state.", "The magnetic order is undecided, since the lowest states are too close to rank with confidence. The spins lie 9.3 Å or more apart and hardly couple, so they would be paramagnetic at all but the lowest temperatures."], "on_the_method": {"known_error": "None applies, since it gives no value."}}, "run_times": {"this_property": ["The learned potential PET-OMat, first guess at the structure, which DFT may not use (27 atoms): 10 s on 4 vCPUs (AMD EPYC).", "The learned potential PET-OMat, screening and relaxations of candidate slabs, 4 runs: from 64 s (at most 96 atoms, 1 face) to 5.9 min (at most 200 atoms, 6 faces) on 16 vCPUs (AMD EPYC), summing to 12 min.", "r²SCAN+U relaxation in a fixed cell, 8 runs (spin-polarised, cell with vacuum): from 80 s (54 atoms, 4 k-points, 6 steps) to 5.0 min (135 atoms, 4 k-points, 5 steps) on 16 vCPUs (AMD EPYC), summing to 24 min.", "r²SCAN+U relaxation in a fixed cell (135 atoms, 12 k-points, spin-polarised, cell with vacuum, 4 steps): 6.5 min on 32 vCPUs (AMD EPYC).", "r²SCAN+U single point, 16 runs (spin-polarised): from 20 s (27 atoms, 24 k-points) to 6.4 min (81 atoms, 24 k-points, cell with vacuum) on 16 vCPUs, summing to 27 min.", "r²SCAN+U single point (135 atoms, 24 k-points, spin-polarised, cell with vacuum): 7.7 min on 32 vCPUs (AMD EPYC).", "r²SCAN+U single point with band energies, 4 runs (spin-polarised): from 10 s (27 atoms, 16 k-points, bands at 1 k-point) to 6.3 min (135 atoms, 4 k-points, bands at 14 k-points, cell with vacuum) on 16 vCPUs (AMD EPYC), summing to 14 min.", "HSE06 single point with band energies (27 atoms, 16 k-points, bands at 2 k-points, spin-polarised): 83 s on 16 vCPUs (AMD EPYC).", "PBEsol+U single point (27 atoms, 9 k-points, spin-polarised): 15 s on 4 vCPUs (AMD EPYC).", "HSE06 single point (27 atoms, 16 k-points, spin-polarised): 3.2 min on 16 vCPUs (AMD EPYC).", "HSE06 single point, 3 runs (spin-polarised, cell with vacuum): from 4.1 min (54 atoms, 4 k-points) to 6.2 min (81 atoms, 2 k-points) on 16 vCPUs (AMD EPYC), summing to 15 min.", "HSE06 single point (81 atoms, 4 k-points, spin-polarised, cell with vacuum): 15 min on 32 vCPUs (Intel Xeon).", "Together these used 41 vCPU-hours.", "These runs were for 4 cuts of its faces together."]}}